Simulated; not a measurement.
{"formula": "Ba2Sr3CaS6", "space_group": "C2/m", "property": "orbital make-up of the electronic states", "method": {"name": "r²SCAN+rVV10, with Löwdin's projections of the states", "program": "our DFT code", "known_error": "In our tests on 61 crystals, our DFT code and VASP agreed within 0.05 eV on a centre and 1 point on a share nine times in ten, but another choice of orbitals often changes a share by 10 to 60% of itself, and typically moves a centre by 0.1 eV, or by 0.3 for an early metal's d and 0.7 for a metal's p."}, "notes": ["Our DFT code projects the states on free atoms' orbitals, made orthogonal by Löwdin's method, and our own script averages over energy, so counts and shares are approximate.", "A shell's centre is the mean energy of the middle 80% of its filled states, over all its element's atoms, and its marks are the means around their 10% and 90% points. Its count includes its share of the bonds, so a formally empty shell has one too.", "Energies are from the valence-band top, and states are counted down to −17 eV. A shell may have gaps between its marks, so its centre is a mean and needn't be a level. Weight in a distant band can pull a mark far out, and the centre too.", "The shares of the highest filled and the lowest empty state are means over any states that are degenerate with them. Those within 0.3 eV can differ, since a flatter band nearby can outweigh that state.", "The rest of the states lies in shells that aren't named, such as most elements' outer s, or in no orbital, as between the atoms. Most metals' empty p shells aren't projected on, so their neighbours' counts and shares take in part of that weight.", "The empty d shells of Ba, Sr and Ca are projected on for the shares, and not for the counts.", "The d shells of Ba, Sr and Ca are wide enough to take in part of the neighbours' states, so their weight in the filled states can be too high.", "These states are calculated without spin–orbit coupling, which would split Ba 5p.", "The remaining notes are on the crystal's structure and ground state.", "The gap in r²SCAN+rVV10 is typically 20 to 30% too narrow, by our tests."], "values": {"filled_shells": {"Ba 5p": {"electrons_per_atom": 6.0, "centre_eV": -11.4, "lower_mark_eV": -12.1, "upper_mark_eV": -10.0}, "S 3p": {"electrons_per_atom": 5.5, "centre_eV": -1.01, "lower_mark_eV": -1.9, "upper_mark_eV": -0.4}}, "shares_within_0.3_eV_of_the_valence_band_top_percent": {"S 3p": 91, "Sr 4d": 3, "Ba 5d": 2, "Ca 3d": 1, "the rest": 3}, "shares_within_0.3_eV_of_the_conduction_band_bottom_percent": {"Sr 4d": 42, "Ba 5d": 42, "Ca 3d": 11, "S 3p": 2, "the rest": 3}, "shares_of_the_highest_filled_state_percent": {"S 3p": 97, "the rest": 2}, "shares_of_the_lowest_empty_state_percent": {"Sr 4d": 43, "Ba 5d": 42, "Ca 3d": 12, "the rest": 3}}, "structure": {"cell": {"a": 7.473, "b": 12.942, "c": 7.46, "beta": 109.53}, "sites": [["Ba", "4g", 0, 0.1667, 0], ["Sr", "2c", 0, 0, 0.5], ["Sr", "4h", 0, 0.3332, 0.5], ["Ca", "2b", 0, 0.5, 0], ["S", "4i", 0.2681, 0, 0.2525], ["S", "8j", 0.2442, 0.3412, 0.2561]], "relaxed_in": "r²SCAN+rVV10", "starting_structure": "a calculated one from the Alexandria database"}, "ground_state": {"method": "r²SCAN+rVV10", "program": "our DFT code", "energy_above_hull_meV_per_atom": 36, "magnetic_order": "none"}, "notes_on_the_results": {"notes": ["The highest energy at which Ba 5p holds most of the states is −11.24 eV, and the next band begins 0.10 eV above that."]}, "run_times": {"this_property": ["Our DFT code, r²SCAN+rVV10 single point with density of states, 2 runs (12 atoms, 4×4×4 k-mesh, 648-point k-mesh for the density of states): 36 s each on 16 vCPUs (AMD EPYC).", "Of these, the runs added for the analysis of the shells (methods run: r²SCAN+rVV10) used 9.6 vCPU-minutes.", "Of these, the runs added for the analysis of the band edges (methods run: r²SCAN+rVV10) used 9.6 vCPU-minutes.", "A calculation may also rest on runs that weren't added for it."]}}